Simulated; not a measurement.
{"film": "amorphous In–Ga–Zn oxide (In:Ga:Zn = 2:3:1)", "defect": "one added H", "method": "Plane-wave PAW DFT in VASP 6.6.1, with the potentials In_d, Ga_d_GW, Zn, O and H, at 450 eV, in a periodic amorphous cell of about 72 metal atoms, made self-consistent at the one k-point (¼, ¼, ¼). Each run begins with a rough one in PBEsol, which in a charged cell gives a BRMIX warning, as it starts from neutral atoms. Every run is a single point at a structure that r²SCAN relaxed in our DFT code, in a cell that a learned potential had quenched. A defect's structure is a minimum from a search about one site. It needn't be the lowest there, nor its charge the stable one. The cell has one defect for about 100 O, and a uniform background cancels any charge. Its O are matched to the perfect film's by the least movement, which also names any vacant site, and a distance from the defect is from the nearest of that site and its H. The O K edge is the absorption of X-rays by one O's 1s electron, in the dipole approximation, as the mean of three polarisations. The cell is made self-consistent, without spin, with a whole 1s electron or half of one taken from that O and from the cell, in the meta-GGA r²SCAN or LAK. With that density held, the empty levels are found at four special k-points. A line's energy is its level, plus the cost in total energy of the whole hole in the same functional, plus one constant for each method, which puts crystalline ZnO's highest peak at 537.6 eV, the median of seven published spectra, which span 1.1 eV. Lines are Gaussians, 1 eV wide at half height, and there are no vibrations or excitations of a second electron. Everything is for 528 to 548 eV. The edge is where the cross-section first reaches 0.25 Mb, the mean energy is weighted by it, and a peak is a maximum that stands out by 3% of the highest. An initial-state shift is the depth of r²SCAN's 1s level with no hole, less the mean in the perfect cell. For that, the levels of the half of the atoms that lie furthest from the defect are aligned with the perfect cell's. The O is the hydroxyl's, or at a vacancy the one within 4 Å whose level the vacancy changes most, up or down. It's compared with the O at the same site of the perfect film. A film's spectrum would be the mean over all its O. The initial-state shifts aren't corrected for the charged defect's periodic images or background. In, Ga and Zn count as bonded to O within 2.65, 2.35 and 2.5 Å, and to H within 2.45, 2.2 and 2.25, and H to O within 1.3.", "film's_making": "The film is modelled by 8 cubic, periodic and stoichiometric cells of 174 atoms, with no surface and no hydrogen of their own. A learned potential cooled each from a melt, at 10 K/ps from 1,900 to 700 K, at no pressure. r²SCAN relaxed the cells to zero pressure, though a cube keeps a shear stress of about 1 GPa, and aged them: it put a vacancy (neutral, and +2) or a proton at each O, or a hydride beside each metal atom, relaxed, undid that and relaxed again, and kept any form that was over 0.04 eV lower with no O–O or metal–metal bond. A wider search can still find lower ones. A sputtered or ALD film isn't made so, and its structure may differ.", "known_errors": "At three sites in r²SCAN with a whole hole, a 3×3×3 mesh in place of the four k-points changed the cross-section by 1% on average, and moved the edge and peaks by at most 0.1 eV, though a faint peak can come or go. No larger cell was tried, and no second code has repeated a spectrum.", "lab_check": "Six measured peaks of crystalline β-Ga₂O₃, In₂O₃ and Mg(OH)₂ were compared with our nearest ones. On the scale that we had fixed beforehand, from the highest peaks of ZnO and MgO, r²SCAN's with a whole hole were 1.0 eV off on average, or 30% of the peaks' spacing, which misses our bar of 15%. That matched different peaks of MgO, so after seeing the spectra we set the scale here on ZnO alone. On it the miss is 0.5 eV (15%) with a whole hole in either functional, which is no fresh test. Half a hole does as well on the oxides, but gives no separate first peak in the hydroxide. The heights weren't checked, and we found no measured spectrum of a film like these or of a defect.", "series": "O K edges: added H atoms in amorphous In–Ga–Zn oxide (In:Ga:Zn = 2:3:1)", "cell": {"name": "cell 1, site 162", "atoms_with_no_defect": "In24 Ga36 Zn12 O102", "side_Å": 13.03, "film's_density_g/cm³": 5.81}, "charge": "+1", "hydrogen_is": "a hydroxyl", "atoms_within_4_Å_of_the_defect_or_described_below,_by_their_numbers_in_this_cell,_xyz_in_Å": "H 174: 0.00 0.00 0.00; O 116: 0.26 -0.38 0.87; O 128: -1.07 0.83 -1.27; Ga 38: -1.13 2.29 -0.06; O 162: 1.68 0.95 -1.68; In 19: -1.27 -1.97 1.21; Ga 43: 0.12 0.64 -2.64; In 21: 2.12 -1.43 1.16; O 147: -1.43 1.81 1.69; O 126: 0.70 2.75 0.43; In 22: 0.21 0.99 2.83; Ga 37: 2.24 2.01 -0.31; O 110: 0.57 -1.14 -2.83; O 153: -2.92 -1.06 0.18; O 131: -1.02 -2.90 -0.98; O 132: 3.30 0.62 0.52; O 107: -1.87 -0.76 2.77; In 13: -3.07 0.00 -1.61; O 101: 0.49 -3.19 1.28; O 165: 2.75 -2.17 -0.61; In 6: -3.13 0.51 1.64; O 75: 2.07 -0.27 2.90; In 15: 2.65 -0.88 -2.25; Ga 45: -0.79 -2.37 -2.73; O 171: -3.46 1.76 -0.27", "O": "atom 116", "is": "a hydroxyl's O", "neighbours_(and_how_many_O_each_metal_has)": "In at 2.15 Å (6 O), In at 2.24 Å (6 O), In at 2.39 Å (5 O); H at 0.981 Å", "from_the_defect_Å": 0.98, "in_the_perfect_film": "In at 2.08 Å (6 O), In at 2.13 Å (5 O), In at 2.14 Å (6 O)", "moved_from_there_Å": 0.21, "initial-state_shift_in_r²SCAN_eV": 0.95, "of_which_the_change_from_the_perfect_film_eV": 1.39, "absorption_in_the_perfect_film": {"cross-section_in_Mb_at_every_0.5_eV_from_528_eV": {"r²SCAN, whole hole": "0.00 0.00 0.00 0.00 0.02 0.09 0.20 0.45 0.80 0.95 0.89 0.76 0.65 0.67 0.62 0.55 0.61 0.65 0.61 0.63 0.63 0.62 0.59 0.56 0.52 0.49 0.49 0.46 0.40 0.37 0.34 0.32 0.32 0.35 0.36 0.36 0.37 0.39 0.40 0.39 0.40", "r²SCAN, half a hole": "0.00 0.00 0.00 0.01 0.05 0.13 0.27 0.49 0.75 0.94 0.94 0.84 0.80 0.80 0.73 0.73 0.76 0.72 0.73 0.76 0.77 0.76 0.73 0.67 0.63 0.64 0.62 0.55 0.50 0.47 0.42 0.39 0.41 0.42 0.40 0.39 0.40 0.44 0.45 0.45 0.45", "LAK, whole hole": "0.00 0.00 0.00 0.00 0.03 0.09 0.21 0.47 0.78 0.90 0.84 0.74 0.70 0.72 0.63 0.56 0.61 0.63 0.60 0.59 0.56 0.56 0.55 0.52 0.49 0.46 0.48 0.45 0.40 0.37 0.34 0.32 0.33 0.35 0.36 0.36 0.37 0.38 0.40 0.40 0.40"}, "peaks_in_eV_(and_Mb)": {"r²SCAN, whole hole": "532.5 (0.96), 536.4 (0.65)", "r²SCAN, half a hole": "532.7 (0.96), 535.9 (0.76), 538.2 (0.77)", "LAK, whole hole": "532.5 (0.90), 536.3 (0.63)"}, "edge_eV": {"r²SCAN, whole hole": 531.14, "r²SCAN, half a hole": 530.94, "LAK, whole hole": 531.11}, "mean_energy_eV": {"r²SCAN, whole hole": 538.26, "r²SCAN, half a hole": 538.34, "LAK, whole hole": 538.25}}, "absorption_with_the_defect": {"cross-section_in_Mb_at_every_0.5_eV_from_528_eV": {"r²SCAN, whole hole": "0.00 0.00 0.00 0.00 0.00 0.00 0.00 0.00 0.00 0.02 0.10 0.31 0.60 0.72 0.76 0.80 0.83 0.97 1.08 1.13 1.24 1.24 1.05 0.91 0.80 0.71 0.62 0.50 0.40 0.35 0.37 0.40 0.40 0.38 0.34 0.29 0.29 0.34 0.36 0.37 0.35", "r²SCAN, half a hole": "0.00 0.00 0.00 0.00 0.00 0.00 0.00 0.00 0.02 0.07 0.17 0.36 0.54 0.64 0.65 0.61 0.58 0.65 0.70 0.80 1.03 1.20 1.33 1.36 1.25 1.15 1.01 0.80 0.59 0.53 0.54 0.54 0.52 0.47 0.39 0.37 0.39 0.41 0.43 0.42 0.39", "LAK, whole hole": "0.00 0.00 0.00 0.00 0.00 0.00 0.00 0.00 0.00 0.02 0.07 0.25 0.53 0.70 0.76 0.85 0.92 1.03 1.11 1.13 1.22 1.20 1.00 0.83 0.74 0.67 0.61 0.51 0.41 0.35 0.36 0.39 0.40 0.38 0.36 0.30 0.29 0.32 0.35 0.36 0.36"}, "peaks_in_eV_(and_Mb)": {"r²SCAN, whole hole": "538.2 (1.27), 543.6 (0.40)", "r²SCAN, half a hole": "534.8 (0.65), 539.3 (1.37)", "LAK, whole hole": "538.2 (1.24), 543.9 (0.40)"}, "edge_eV": {"r²SCAN, whole hole": 533.39, "r²SCAN, half a hole": 533.23, "LAK, whole hole": 533.49}, "mean_energy_eV": {"r²SCAN, whole hole": 539.3, "r²SCAN, half a hole": 539.92, "LAK, whole hole": 539.31}}, "change_from_the_perfect_film_eV": {"edge": {"r²SCAN, whole hole": 2.25, "r²SCAN, half a hole": 2.29, "LAK, whole hole": 2.38}, "mean energy": {"r²SCAN, whole hole": 1.04, "r²SCAN, half a hole": 1.59, "LAK, whole hole": 1.05}}, "run_times": ["r²SCAN ground state, with core levels and field gradients, in VASP, 2 runs (174 to 175 atoms): 530 to 799 s each on 16 vCPUs (AMD EPYC, Intel Xeon).", "r²SCAN single point with a core hole, and its absorption at that density, in VASP, 2 runs (174 to 175 atoms): 2,022 to 2,613 s each on 16 vCPUs (AMD EPYC).", "r²SCAN single point with half a core hole, and its absorption at that density, in VASP, 2 runs (174 to 175 atoms): 1,709 to 3,466 s each on 16 vCPUs (AMD EPYC).", "LAK single point with a core hole, and its absorption at that density, in VASP, 2 runs (174 to 175 atoms): 1,799 to 3,303 s each on 16 vCPUs (AMD EPYC).", "LAK ground state, with core levels and field gradients, in VASP, 2 runs (174 to 175 atoms): 603 to 879 s each on 16 vCPUs (AMD EPYC, Intel Xeon)."]}